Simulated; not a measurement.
{"formula": "Ba2In2O5", "space_group": "Ima2", "property": "point defect", "of": {"defect": "O vacancy", "site": ["O", "8c", 0.0081, 0.7459, 0.2488]}, "method": {"name": "HSE06 supercell at one k-point, with the atoms held where r²SCAN left them after a search in PBEsol, and corrected for its size", "program": "VASP 6.6.1, with our DFT code for the band gap and the permittivities, and pydefect 0.10.1 for the correction", "known_error": "Seven anion vacancies' levels were 0.5 eV from measured ones on average."}, "notes": ["The remaining notes are on the crystal's structure and ground state.", "The gap of an oxide of Zn, Cd, In or tetravalent Sn in r²SCAN is often half the real one."], "caution": "Some of these results are doubtful; see the notes after them.", "structure": {"cell": {"a": 16.709, "b": 6.135, "c": 5.983}, "sites": [["Ba", "8c", 0.1089, 0.0153, 0], ["In", "4a", 0, 0, 0.4952], ["In", "4b", 0.25, 0.5633, 0.0263], ["O", "4b", 0.25, 0.6332, 0.3687], ["O", "8c", 0.0081, 0.7459, 0.2488], ["O", "8c", 0.1371, 0.0537, 0.4742]], "relaxed_in": "r²SCAN", "starting_structure": "a calculated one from the Materials Project"}, "values": {"host_band_gap_eV": 2.19, "stable_charges": [2, 1, 0], "further_charges_may_be_stable": true, "transition_levels": [{"charges": "+2/+1", "above_valence_band_eV": 1.84, "below_conduction_band_eV": 0.35}, {"charges": "+1/0", "above_valence_band_eV": null, "below_conduction_band_eV": null}]}, "ground_state": {"method": "r²SCAN", "program": "our DFT code", "energy_above_hull_meV_per_atom": 1, "magnetic_order": "none"}, "notes_on_the_results": {"notes": ["Charges from +2 to 0 were calculated, in a supercell of 90 atoms whose images lie 12.6 Å apart. There, at one mean-value k-point, away from Γ, VASP relaxed eight defect structures with PBEsol, and then, with r²SCAN, the best at each charge that the defect held. A relaxation stops, often at its first step in the second functional, once it is predicted to gain under 4 meV more in the first or 8 meV in the second, and that gain is counted. One that runs out of steps may have up to 50 meV left. The size correction (after Kumagai and Oba) uses a static permittivity of 13.0 to 16.7 by axis. Of three sites it is on the one that is lowest at a charge of +2, by 0.71 and 1.26 eV in PBEsol. Its other charges were started only there, and on another site its levels may differ.", "VASP then ran HSE06 on three of the defect's structures and on the perfect cell, with the atoms held. Those are the states that were stable in r²SCAN or might become so, and the hybrid hasn't tested any other charge. The valence-band top is the perfect cell's highest level, moved by r²SCAN's step from its k-point to the true top, and the gap of 2.2 eV is HSE06's by our DFT code.", "A carrier that is widely spread in r²SCAN isn't shown to be localised in the hybrid. In so small a cell its exchange with itself and the size correction then make its level too deep, so that isn't settled.", "As the Fermi level rises through the gap, the defect's charge goes from +2 to +1, then 0. (+2/+1) lies 1.84 eV above the valence-band top and 0.35 eV below the conduction-band bottom. (+1/0) isn't settled, and came out 2.15 eV above the valence-band top and 0.04 eV below the conduction-band bottom. No negative state was found to be stable in the gap.", "Counting from the valence-band top, the study from r²SCAN's energies, in the same gap, has (+2/+1) at 1.74 eV; (+1/0) not settled.", "At a charge of +2, its 2 nearest In (at first 2.15 Å away) move about 0.15 Å outwards. At a charge of +1, with one unpaired electron and 38% of the atoms' spin on two In and two O, its 2 nearest In (at first 2.15 Å away) move about 0.05 Å outwards. At a charge of 0, its 2 nearest In (at first 2.15 Å away) move by under 0.05 Å on average.", "No run was made at a negative charge, since the search stops where PBEsol shows no level of the defect's own for more electrons, so such a state isn't ruled out.", "The remaining notes are on the crystal's structure and ground state.", "Learned potentials relaxed some other structures of this formula and put them higher, and DFT didn't calculate them, so one may still be lower."]}, "run_times": {"this_property": ["Our DFT code, r²SCAN single point (18 atoms, 32 k-points): 19 s on 4 vCPUs (Intel Xeon Platinum 8375C).", "Our DFT code, HSE06 single point (18 atoms, 64 k-points): 1.8 min on 16 vCPUs (AMD EPYC).", "Our DFT code, r²SCAN single point with band energies (18 atoms, 64 k-points, bands at 4 k-points): 21 s on 4 vCPUs (AMD EPYC).", "Our DFT code, r²SCAN DFPT Γ-point phonons, permittivity and Born charges with their ground state (18 atoms, 72 k-points, further k-points of its own for the field's response): 2.1 min on 16 vCPUs (Intel Xeon).", "pydefect, finite-size charge corrections, 9 runs: 2 to 3 s each on 4 vCPUs (AMD EPYC), summing to 19 s.", "Its runs, timed or not, include those on the perfect crystal, and the semilocal search for the defect's structures."]}}